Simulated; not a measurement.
{"formula": "Ba4IrBr3", "space_group": "P2/c", "property": "band gap", "method": {"name": "HSE06, without phonons or spin–orbit coupling", "program": "dft", "known_error": "In our tests HSE06 closed several narrow gaps, of up to 0.3 eV, and an optical one of 0.75 eV. A zero can also be false where the real crystal has a lower symmetry."}, "notes": ["The calculation keeps the crystal's symmetry, so it could miss a gap that needs orbitals or charges to order, or atoms to pair.", "The remaining notes are on the crystal's structure and ground state.", "Without a U, r²SCAN+rVV10 can turn an insulating oxide or halide with moments into a metal."], "caution": "Some of these results are doubtful; see the notes after them.", "structure": {"cell": {"a": 8.473, "b": 9.413, "c": 7.869, "beta": 110.21}, "sites": [["Ba", "4g", 0.2131, 0.1054, 0.4921], ["Ba", "4g", 0.2269, 0.3422, 0.9719], ["Ir", "2e", 0, 0.8671, 0.25], ["Br", "2e", 0, 0.3887, 0.25], ["Br", "2f", 0.5, 0.1275, 0.25], ["Br", "2f", 0.5, 0.6151, 0.25]], "relaxed_in": "r²SCAN+rVV10", "starting_structure": "a calculated one from the Alexandria database"}, "values": {"band_gap_eV": 0.0}, "ground_state": {"method": "r²SCAN+rVV10", "program": "dft", "energy_above_hull_meV_per_atom": 14, "band_gap_eV": 0.0, "band_gap_with_spin_orbit_eV": 0.0, "magnetic_order": "ferromagnetic", "kind_of_order_is_decided_in_this_method": false}, "notes_on_the_results": {"notes": ["HSE06 loses the moments that r²SCAN+rVV10 has, so its result is for a state without any.", "The remaining notes are on the crystal's structure and ground state.", "The magnetic order is undecided, since a rougher run with opposed spins, which are slight within the atomic spheres, ended near or below parallel spins and wasn't followed up. DFT often gives a metal weak moments that the real one lacks, so this one's may not be real."]}, "run_times": {"this_property": ["HSE06 single point with band energies (16 atoms, 36 k-points, bands at 14 k-points, spin-polarised): 5.4 min on 32 vCPUs (Intel Xeon).", "PBEsol+U single point (16 atoms, 6 k-points, spin-polarised): 28 s on 4 vCPUs (Intel Xeon).", "HSE06 single point (16 atoms, 36 k-points, spin-polarised): 84 s on 32 vCPUs (Intel Xeon).", "Together these used 3.7 vCPU-hours."]}}